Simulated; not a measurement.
{"formula": "Ba2CePoO6", "space_group": "R-3", "property": "band gap", "method": {"name": "HSE06, without phonons or spin–orbit coupling, but for the values that name the coupling", "program": "dft", "known_error": "In our three tests on gaps that end in an empty f level, HSE06 without spin–orbit coupling lay 0 to 1.1 eV above the measured optical gap."}, "notes": ["The change that spin–orbit coupling makes to the gap is from HSE06 made self-consistent with it.", "Coordinates of k are in the reciprocal axes of the conventional cell.", "The remaining notes are on the crystal's structure and ground state.", "Nearly all the compounds of Po from which the hull is built are copies of like elements' compounds, so a missing competing phase is likelier than usual."], "structure": {"cell": {"a": 6.256, "c": 15.105}, "sites": [["Ba", "6c", 0, 0, 0.251], ["Ce", "3a", 0, 0, 0], ["Po", "3b", 0, 0, 0.5], ["O", "18f", 0.0013, 0.4332, 0.2504]], "relaxed_in": "r²SCAN", "starting_structure": "a guess, made by putting other elements into another crystal's structure, with its cell estimated from like compounds, by learned potentials and a fit to DFT's volumes"}, "values": {"band_gap_eV": 2.8, "gap_type": "indirect", "valence_top_at": "zone-boundary point k = (0.5, 0, 0.5)", "conduction_bottom_at": "zone-boundary point k = (0, 0.5, 1)", "least_direct_gap_eV": 2.86, "least_direct_gap_at": "zone-boundary point k = (0.5, 0, 0.5)", "band_gap_with_spin_orbit_eV": 2.43, "least_direct_gap_with_spin_orbit_eV": 2.75}, "ground_state": {"method": "r²SCAN", "program": "dft", "energy_above_hull_meV_per_atom": 0, "band_gap_eV": 1.52, "band_gap_with_spin_orbit_eV": 1.42, "magnetic_order": "none"}, "run_times": {"this_property": ["HSE06 single point with band energies, 2 runs (10 atoms): 24 s (3×3×3 k-mesh, bands at 2 k-points) and 66 s (4×4×4 k-mesh, bands at 1 k-point) on 16 vCPUs (Intel Xeon).", "HSE06+SOC single point with band energies (10 atoms, 3×3×3 k-mesh, bands at 2 k-points): 2.1 min on 16 vCPUs (Intel Xeon).", "Together these used 58 vCPU-minutes."]}}